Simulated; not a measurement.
{"formula": "Rb2Y2SnS6", "space_group": "C2/m", "property": "band gap", "method": {"name": "HSE06, without phonons or spin–orbit coupling, but for the values that name the coupling", "program": "dft", "known_error": "In our tests on 150 semiconductors to which it gave 1 to 4 eV, HSE06 missed the measured gap by 0.3 eV on average, and was up to about 1 eV too narrow in ionic ones."}, "notes": ["HSE06's band edges were sought on its k-mesh, at points where the ground state's bands lie at or near their edges, and where its own levels pointed to a narrower gap. So a place that symmetry doesn't fix is usually taken from those bands, and is only rough.", "The change that spin–orbit coupling makes to the gap is from HSE06 made self-consistent with it.", "Coordinates of k are in the reciprocal axes of the conventional cell."], "values": {"band_gap_eV": 2.4, "gap_type": "indirect", "valence_top_at": "Γ", "conduction_bottom_at": "near k = (0.34, 1, −0.19)", "least_direct_gap_eV": 2.72, "least_direct_gap_at": "Γ", "band_gap_with_spin_orbit_eV": 2.37, "least_direct_gap_with_spin_orbit_eV": 2.7}, "structure": {"cell": {"a": 6.804, "b": 11.72, "c": 8.138, "beta": 106.76}, "sites": [["Rb", "4g", 0, 0.1712, 0], ["Y", "4h", 0, 0.3329, 0.5], ["Sn", "2c", 0, 0, 0.5], ["S", "4i", 0.2489, 0, 0.3138], ["S", "8j", 0.2242, 0.1582, 0.6886]], "relaxed_in": "r²SCAN+rVV10", "starting_structure": "a calculated one from the Alexandria database"}, "ground_state": {"method": "r²SCAN+rVV10", "program": "dft", "energy_above_hull_meV_per_atom": 25, "band_gap_eV": 1.81, "band_gap_with_spin_orbit_eV": 1.79, "magnetic_order": "none"}, "run_times": {"this_property": ["HSE06 single point with band energies, 2 runs (11 atoms): 17 s (18 k-points, bands at 1 k-point) and 28 s (30 k-points, bands at 8 k-points) on 16 vCPUs (Intel Xeon).", "HSE06+SOC single point with band energies (11 atoms, 18 k-points, bands at 1 k-point): 55 s on 16 vCPUs (Intel Xeon).", "Together these used 27 vCPU-minutes."]}}